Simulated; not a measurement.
{"formula": "BaCO3", "space_group": "Pmmn", "property": "point defect", "of": {"defect": "N on O's site", "site": ["O", "4e", 0.25, 0.5486, 0.6342]}, "method": {"name": "HSE06 supercell at one k-point, with the atoms held where r²SCAN left them after a search in PBEsol, and corrected for its size", "program": "VASP 6.6.1, with our DFT code for the band gap and the permittivities, and pydefect 0.10.1 for the correction"}, "notes": ["Charges from +1 to −1 were calculated, in a supercell of 80 atoms whose images lie 10.8 Å apart. There, at one mean-value k-point, away from Γ, VASP relaxed eleven defect structures with PBEsol, and then, with r²SCAN, the best at each charge that the defect held. A relaxation stops, often at its first step in the second functional, once it is predicted to gain under 4 meV more in the first or 8 meV in the second, and that gain is counted. One that runs out of steps may have up to 50 meV left. The size correction (after Kumagai and Oba) uses a static permittivity of 10.7 to 15.8 by axis. Of two sites it is on the one that is lowest at a charge of −1, by 0.01 eV in PBEsol. Its other charges were started only there, and on another site its levels may differ.", "Only the nearest neighbours are listed, so longer bonds may be left out.", "The remaining notes are on the crystal's structure and ground state.", "The gap in r²SCAN is typically 20 to 30% too narrow, by our tests."], "caution": "Some of these results are doubtful; see the notes after them.", "values": {"host_band_gap_eV": 6.47, "stable_charges": [1, 0, -1], "transition_levels": [{"charges": "+1/0", "above_valence_band_eV": 0.8, "below_conduction_band_eV": 5.67}, {"charges": "0/-1", "above_valence_band_eV": 2.78, "below_conduction_band_eV": 3.69}]}, "structure": {"origin_choice": 2, "cell": {"a": 5.188, "b": 5.539, "c": 4.627}, "sites": [["Ba", "2a", 0.25, 0.25, 0.1226], ["C", "2b", 0.25, 0.75, 0.4952], ["O", "2b", 0.25, 0.75, 0.216], ["O", "4e", 0.25, 0.5486, 0.6342]], "relaxed_in": "r²SCAN", "starting_structure": "a calculated one from the Materials Cloud three-dimensional crystals database, as copied in the data set Massive Atomic Diversity"}, "ground_state": {"method": "r²SCAN", "program": "our DFT code", "energy_above_hull_meV_per_atom": 47, "magnetic_order": "none"}, "notes_on_the_results": {"notes": ["VASP then ran HSE06 on three of the defect's structures and on the perfect cell, with the atoms held. Those are the states that were stable in r²SCAN or might become so, and the hybrid hasn't tested any other charge. The valence-band top is the perfect cell's highest level, moved by r²SCAN's step from its k-point to the true top, and the gap of 6.5 eV is HSE06's by our DFT code.", "As the Fermi level rises through the gap, the defect's charge goes from +1 to 0, then −1. (+1/0) lies 0.80 eV above the valence-band top and 5.67 eV below the conduction-band bottom. (0/−1) lies 2.78 eV above the valence-band top and 3.69 eV below the conduction-band bottom.", "Counting from the valence-band top, the study from r²SCAN's energies, in the same gap, has (+1/0) at 0.46 eV; (0/−1) at 2.82 eV.", "At a charge of −1, it has 1 C at 1.29 Å, where O had 1 C at 1.29 Å. At a charge of 0, with one unpaired electron and 76% of the atoms' spin on one N, it has 1 C at 1.32 Å, where O had 1 C at 1.29 Å. At a charge of +1, it has 1 C at 1.38 Å and 1 O at 1.49 Å, where O had 1 C at 1.29 Å, and lies 1.4 Å off the site, and one O atom has moved 1.1 Å towards the defect's site.", "In the study in r²SCAN, the last hole at a charge of +1 is bound hardly more deeply, if at all, than one that traps itself in the perfect crystal, which gains 0.76 eV with its self-interaction avoided. So it may belong or pass to the host, and that charge may not be stable. HSE06 often makes so wide a gap too narrow, by a few tenths of an eV or, in the widest, by over 2 eV, so levels may lie further from one edge or both than is given, and one just inside the true gap may be missed.", "The remaining notes are on the crystal's structure and ground state.", "The crystal lies 47 meV per atom above another structure of this formula, a measured one (COD 9013804) in space group Pnma."], "on_the_method": {"known_error": "Only two deep acceptors' levels were checked, which were 0.06 and 0.13 eV deeper than measured."}}, "run_times": {"this_property": ["Our DFT code, r²SCAN single point (10 atoms, 72 k-points): 6 s on 4 vCPUs (AMD EPYC).", "Our DFT code, HSE06 single point with band energies (10 atoms, 36 k-points, bands at 4 k-points): 25 s on 16 vCPUs (AMD EPYC).", "Our DFT code, r²SCAN single point with band energies (10 atoms, 192 k-points, bands at 4 k-points): 10 s on 4 vCPUs (AMD EPYC).", "Our DFT code, r²SCAN DFPT Γ-point phonons, permittivity and Born charges with their ground state (10 atoms, 72 k-points, further k-points of its own for the field's response): 20 s on 16 vCPUs (AMD EPYC).", "pydefect, finite-size charge corrections, 13 runs: 2 to 3 s each on 4 vCPUs (AMD EPYC), summing to 29 s.", "Its runs, timed or not, include those on the perfect crystal, and the semilocal search for the defect's structures."]}}